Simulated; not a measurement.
{"formula": "Cs3Rb5H8", "space_group": "R-3m", "property": "refractive index and optical absorption", "method": {"name": "r²SCAN+rVV10 by independent particles, moved to HSE06's gap, without excitons, local fields, phonons or spin–orbit coupling", "program": "dft", "known_error": "In our tests on 54 crystals with direct gaps over 1.2 eV, it missed the refractive index measured below the gap by 3% on average, while Abbe numbers were about a quarter too high, and absorption near the edge was often only half the measured."}, "notes": ["The onsets share the error of HSE06's gap. In our tests on 150 semiconductors to which it gave 1 to 4 eV, HSE06 missed the measured gap by 0.3 eV on average, and was up to about 1 eV too narrow in ionic ones.", "The remaining notes are on the crystal's structure and ground state.", "The gap in r²SCAN+rVV10 is typically 20 to 30% too narrow, by our tests."], "structure": {"cell": {"a": 8.58, "c": 21.137}, "sites": [["Cs", "9d", 0.5, 0, 0.5], ["Rb", "3a", 0, 0, 0], ["Rb", "3b", 0, 0, 0.5], ["Rb", "9e", 0.5, 0, 0], ["H", "6c", 0, 0, 0.2555], ["H", "18h", 0.1631, 0.8369, 0.5869]], "relaxed_in": "r²SCAN+rVV10", "starting_structure": "a calculated one from the Alexandria database"}, "values": {"refractive_index_at_long_wavelengths": 1.65, "electronic_permittivity": 2.73, "refractive_index_at_589_nm": 1.71, "birefringence_at_long_wavelengths": 0.001, "birefringence_at_589_nm": 0.001, "abbe_number": 16, "onset_of_direct_absorption_at_1_per_μm_eV": 3.39, "onset_above_band_gap_eV": 0.2, "onset_of_direct_absorption_at_10_per_μm_eV": 3.98, "direct_absorption_at_589_nm_per_μm": 0, "efficiency_of_an_ideal_solar_cell_0.5_μm_thick_by_direct_absorption_percent": 1.6}, "ground_state": {"method": "r²SCAN+rVV10", "program": "dft", "energy_above_hull_meV_per_atom": 8, "magnetic_order": "none"}, "notes_on_the_results": {"notes": ["Every transition is moved up by 0.69 eV, which makes the least direct gap 3.19 eV, as in HSE06. That is also its band gap.", "The transition across r²SCAN+rVV10's least direct gap, at Γ, is forbidden or nearly so: its Kane energy 2|p|²/m is under 0.01 eV. The first transition at that point whose mean Kane energy is 1 eV or more lies 0.14 eV higher.", "The polarisations' onsets lie close together: their spread, from where one reaches 1 per μm to where all do, is 0.07 eV.", "Up to 10 eV, the mean ε₂, smoothed by 0.1 eV, has peaks of 3.0 at 6.6 eV and 3.3 at 7.8 eV.", "Sunlight (AM1.5G) offers 1.1 mA/cm² above the band gap of 3.19 eV, of which a film 500 nm thick on a mirror, with no reflection at its front, absorbs 0.6. With only the radiative loss of a perfect absorber with that gap, a film's efficiency would be 1.6%."]}, "run_times": {"this_property": ["HSE06 single point with band energies (16 atoms, 3×3×3 k-mesh, bands at 3 k-points): 30 s on 16 vCPUs (Intel Xeon).", "r²SCAN+rVV10 single point with independent-particle optics (16 atoms, 50 k-points, 120 bands, k·p interpolation between the k-points): 36 s on 4 vCPUs (AMD EPYC).", "r²SCAN+rVV10 single point with independent-particle optics (16 atoms, 50 k-points, 1 k-point for the optics, 35 empty bands): 22 s on 4 vCPUs (AMD EPYC).", "Together these used 12 vCPU-minutes."]}}